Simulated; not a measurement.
{"formula": "Rb2W3O9(TeO3)", "space_group": "P31c", "property": "Bader charges", "method": {"name": "r²SCAN, with Bader's analysis of the density", "program": "our DFT code", "known_error": "In our tests on over 100 crystals, our DFT code's and VASP's mean charges of an element differed by 0.01 e in the median, and by about 0.3 e at most, in perchlorates, where our DFT code's match a calculation with all the electrons."}, "notes": ["Sites are numbered by element in the order of the structure's list, and are given only where an element's atoms differ by 0.05 e or more.", "A Bader charge is not an oxidation state: in a salt it's usually smaller, and in an alloy it also counts how the atoms share the space.", "Our own script averages the atoms' charges, and gives any maximum of the density on a bond between two like atoms of a non-metal or metalloid to those atoms.", "The values leave out spin–orbit coupling.", "The remaining notes are on the crystal's structure and ground state.", "In a wide-gap oxide of Ti, V, Nb, Ta, Mo or W, the gap in r²SCAN is typically 0 to 15% below the measured edge of absorption, by our tests.", "With spin–orbit coupling a gap in r²SCAN is usually too narrow, so it needn't be nearer the real one than the gap without."], "caution": "The crystal's structure or ground state is in some doubt; see the notes after the results.", "structure": {"cell": {"a": 7.315, "c": 12.216}, "sites": [["Rb", "2b", "1/3", "2/3", 0], ["Rb", "2b", "1/3", "2/3", 0.3826], ["W", "6c", 0.1452, 0.339, 0.7137], ["Te", "2a", 0, 0, 0.4549], ["O", "6c", 0.0881, 0.5487, 0.7534], ["O", "6c", 0.1273, 0.248, 0.2033], ["O", "6c", 0.1322, 0.2616, 0.8811], ["O", "6c", 0.1941, 0.3932, 0.5743]], "relaxed_in": "r²SCAN", "starting_structure": "a measured one from the Crystallography Open Database"}, "values": {"mean_charges_e": {"Rb": 0.92, "W": 3.13, "Te": 2.42, "O": -1.14}, "charges_of_unlike_sites_e": {"O1": -1.15, "O2": -1.15, "O3": -1.25, "O4": -0.99}, "mean_basin_volumes_Å3": {"Rb": 28.4, "W": 8.9, "Te": 16.6, "O": 15.2}}, "ground_state": {"method": "r²SCAN", "program": "our DFT code", "energy_above_hull_meV_per_atom": 0, "magnetic_order": "none"}, "notes_on_the_results": {"notes": ["The remaining notes are on the crystal's structure and ground state.", "The crystal's relaxation moved far from the starting structure.", "The ground state's band edges weren't searched for again with spin–orbit coupling, so its gap with that may be too wide."]}, "run_times": {"this_property": ["Our DFT code, r²SCAN single point with Bader charges (36 atoms, 75 k-points): 31 s on 16 vCPUs (AMD EPYC)."]}}